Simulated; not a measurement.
{"formula": "PdCu2Au2", "space_group": "Cmc2_1", "property": "relaxed structure and formation energy", "method": {"name": "r²SCAN", "program": "dft", "known_error": "On alloys and other crystals with few anions or none in our tests, it missed measured formation enthalpies by 0.05 eV per atom and volumes by 1.5% on average. Its competing phases and elements may have used any of our builds. Put on one zero, their energies agreed within 0.13 meV per atom in nine of ten, but about one magnetic run in fifty ended in another state."}, "notes": ["A learned potential took the relaxation's first steps, and DFT finished it. No distortion of lower symmetry was looked for, except any that an order of spins or orbitals brings, so the crystal may be unstable against one.", "The values with spin–orbit coupling rest on a further run, with no atom moved. All the others leave it out.", "The hull is built from a list of measured and predicted phases of these elements, in the same method. Most of those were relaxed by a learned potential and then loosely by DFT, which in a few left the potential's cell as it was.", "In our tests the cohesive energies of 22 transition metals missed by 0.4 eV per atom on average, and a compound carries its elements' errors in proportion.", "The states at the Fermi level are averaged over about 0.1 eV.", "A label such as Cu1 counts that element's sites, in the structure's order.", "The formation energy is relative to fcc Pd (ferromagnetic in r²SCAN, unlike the real metal; the moments lower that metal by about 10 meV per Pd atom), fcc Cu and fcc Au.", "Our list of phases has no other structure of this formula, so none was compared."], "values": {"formation_energy_eV_per_atom": -0.051, "energy_above_hull_meV_per_atom": 64, "cohesive_energy_eV_per_atom": 3.8, "band_gap_eV": 0.0, "states_at_fermi_level_per_eV_per_atom": 0.32, "unenhanced_sommerfeld_coefficient_mJ_per_K2_per_mol_of_atoms": 0.76, "density_g_per_cm3": 14.03, "volume_Å3_per_atom": 14.85, "magnetic_order": "none", "formation_energy_with_spin_orbit_eV_per_atom": -0.06, "band_gap_with_spin_orbit_eV": 0.0, "states_at_fermi_level_with_spin_orbit_per_eV_per_atom": 0.33, "dimensions_of_bonding": 3, "is_polar": true, "nearest_neighbours_Å": {"Cu–Au": 2.52, "Pd–Cu": 2.65}, "neighbours": {"Pd": "6 Cu at 2.65 to 3.13 Å and 7 Au at 2.82 to 2.87 Å", "Cu1": "3 Pd (1 at 2.65, 1 at 2.69 and 1 at 2.84 Å), 3 Cu (2 at 2.67 and 1 at 3.09 Å) and 7 Au (2 at 2.81, 3 at 2.83 and 2 at 2.88 Å)", "Cu2": "5 Au at 2.52 to 2.70 Å, 3 Cu (2 at 2.67 and 1 at 3.09 Å) and 3 Pd (2 at 2.70 and 1 at 3.13 Å)", "Au1": "7 Cu at 2.52 to 2.83 Å, 1 Au at 2.76 Å and 3 Pd (2 at 2.84 and 1 at 2.87 Å)", "Au2": "5 Cu (1 at 2.54, 2 at 2.83 and 2 at 2.88 Å), 3 Au (2 at 2.67 and 1 at 2.76 Å) and 4 Pd (2 at 2.82 and 2 at 2.83 Å) [cuboctahedron]"}, "shortest_distances_of_other_pairs_Å": {"Pd–Pd": 3.85}, "lowest_mixture_of_other_formulas": [{"formula": "PdCu3Au2", "space_group": "P4/nmm", "share_of_atoms": 0.654, "formation_energy_eV_per_atom": -0.115, "structure_is_from": "our own calculations"}, {"formula": "Pd3Au8", "space_group": "C2/m", "share_of_atoms": 0.2, "formation_energy_eV_per_atom": -0.099, "structure_is_from": "Alexandria"}, {"formula": "PdCu2Au", "space_group": "I4/mmm", "share_of_atoms": 0.145, "formation_energy_eV_per_atom": -0.14, "structure_is_from": "OQMD"}], "energy_above_that_mixture_meV_per_atom": 64}, "structure": {"cell": {"a": 4.138, "b": 13.465, "c": 5.332}, "sites": [["Pd", "4a", 0, 0.1032, 0], ["Cu", "4a", 0, 0.1074, 0.4963], ["Cu", "4a", 0, 0.3135, 0.75], ["Au", "4a", 0, 0.2929, 0.2469], ["Au", "4a", 0, 0.5023, 0.7419]], "relaxed_in": "r²SCAN", "before_relaxation": {"source": "a calculated one from the Alexandria database", "space_group": "Cmc2_1", "cell": {"a": 4.207, "b": 13.554, "c": 5.401}, "sites": [["Pd", "4a", 0, 0.1035, 0], ["Cu", "4a", 0, 0.1074, 0.4964], ["Cu", "4a", 0, 0.3097, 0.7426], ["Au", "4a", 0, 0.2955, 0.241], ["Au", "4a", 0, 0.4993, 0.7508]]}}, "notes_on_the_results": {"notes": ["No lower state came from starting with parallel or opposed spins."]}, "run_times": {"relaxation_and_ground_state": ["The learned potential PET-MAD, first guess at the structure, which DFT may not use (10 atoms): 9 s on 4 vCPUs (Intel Xeon).", "r²SCAN single point, 7 runs (10 atoms): from 13 s (240 k-points, light settings) to 63 s (216 k-points, spin-polarised, light settings) on 4 vCPUs, summing to 4.2 min.", "r²SCAN single point, 5 runs (spin-polarised, light settings): from 13 s (10 atoms, 216 k-points) to 41 s (20 atoms, 120 k-points) on 16 vCPUs, summing to 2.5 min.", "r²SCAN relaxation, 2 runs (10 atoms): 12 s (240 k-points, 8 steps) and 32 s (576 k-points, 5 steps) on 16 vCPUs.", "r²SCAN single point with band energies (10 atoms, 320 k-points, bands at 261 k-points): 38 s on 16 vCPUs (Intel Xeon).", "r²SCAN single point with density of states (10 atoms, 144 k-points, 1,152-point k-mesh for the density of states): 11 s on 16 vCPUs (AMD EPYC).", "r²SCAN+SOC single point with density of states (10 atoms, 144 k-points, 1,152-point k-mesh for the density of states): 54 s on 16 vCPUs (Intel Xeon).", "Together these used 97 vCPU-minutes."]}}